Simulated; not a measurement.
{"formula": "BPBr6", "space_group": "Pnma", "property": "effective masses", "method": {"name": "r²SCAN+rVV10 without spin–orbit coupling or phonons, as the bare bands' conductivity masses, averaged over each edge's carriers at 300 K", "program": "The DFT code and BoltzTraP2 26.3.1"}, "notes": ["A carrier's mass is the harmonic mean over directions.", "The distance to the next band is the least at one k-point, among the states within 0.1 eV of the edge.", "Spin–orbit coupling splits a degenerate valence top, and can make the holes' density-of-states mass lighter.", "Coordinates of k are in the reciprocal axes of the conventional cell.", "The remaining notes are on the crystal's structure and ground state.", "In a crystal of molecules, the gap in r²SCAN+rVV10 was typically 35 to 45% narrower than by G₀W₀ in our tests."], "caution": "Some of these results are doubtful; see the notes after them.", "values": {"electron_mass_mₑ": 2.2, "electron_masses_by_direction_mₑ": {"along b": 1.1, "along c": 3.9, "along a": 6.1}, "electron_density_of_states_mass_mₑ": 2.4, "effective_density_of_conduction_states_at_300_K_per_cm3": 9.3e+19, "conduction_bottom_at": "Γ", "distance_to_the_next_conduction_band_eV": 0.0, "hole_mass_mₑ": 7.3, "hole_masses_by_direction_mₑ": {"along a": 3.3, "along b": 16, "along c": 20}, "hole_density_of_states_mass_mₑ": 11, "effective_density_of_valence_states_at_300_K_per_cm3": 9.4e+20, "valence_top_at": "zone-boundary point k = (0, 0, 0.5)", "distance_to_the_next_valence_band_eV": 0.0}, "structure": {"cell": {"a": 12.113, "b": 11.001, "c": 6.985}, "sites": [["B", "4c", 0.1472, 0.25, 0.0715], ["P", "4c", 0.1025, 0.25, 0.7966], ["Br", "4c", 0.0035, 0.25, 0.2123], ["Br", "4c", 0.2417, 0.25, 0.6017], ["Br", "8d", 0.0045, 0.0906, 0.729], ["Br", "8d", 0.2343, 0.0983, 0.1048]], "relaxed_in": "r²SCAN+rVV10", "starting_structure": "a calculated one from the Materials Project"}, "ground_state": {"method": "r²SCAN+rVV10", "program": "dft", "energy_above_hull_meV_per_atom": 0, "magnetic_order": "none"}, "notes_on_the_results": {"notes": ["Two bands meet at the valence top, to within 5 meV."], "on_the_method": {"known_error": "We have no test on crystals of molecules or on bands as narrow as its holes', whose masses depend strongly on the functional, and whose real carriers often hop as small polarons."}}, "run_times": {"this_property": ["r²SCAN+rVV10 single point with band energies, 5 runs (32 atoms, 12 k-points): from 12 s (bands at 18 k-points) to 76 s (bands at 320 k-points) on 16 vCPUs (AMD EPYC), summing to 4.1 min.", "r²SCAN+rVV10 single point with band energies (32 atoms, 12 k-points, bands at 1 k-point): 15 s on 4 vCPUs (AMD EPYC).", "BoltzTraP2, band interpolation and Boltzmann transport (32 atoms, 16 bands, 347 irreducible k-points): 5 s on 4 vCPUs (AMD EPYC).", "Together these used 67 vCPU-minutes."]}}